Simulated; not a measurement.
{"formula": "Ti2Ta6V", "space_group": "C2/m", "property": "altermagnetism and spin splitting", "method": {"name": "r²SCAN", "program": "dft", "known_error": "Its classing of a given order agreed with a second analysis for all 137 antiferromagnets in our tests, so it is as sure as the calculated order and structure."}, "notes": ["The values leave out spin–orbit coupling.", "The remaining notes are on the crystal's structure and ground state.", "r²SCAN can give a metal moments that are too large, or that the real one lacks, and can choose the wrong order."], "structure": {"cell": {"a": 13.388, "b": 4.62, "c": 5.454, "beta": 111.14}, "sites": [["Ti", "4i", 0.2174, 0, 0.1046], ["Ta", "4i", 0.111, 0, 0.5475], ["Ta", "4i", 0.333, 0, 0.6705], ["Ta", "4i", 0.4445, 0, 0.2185], ["V", "2a", 0, 0, 0]], "relaxed_in": "r²SCAN", "starting_structure": "a calculated one from the Alexandria database"}, "values": {"is_altermagnet": false, "largest_spin_moment_within_a_sphere_μB": 1.64}, "ground_state": {"method": "r²SCAN", "program": "dft", "energy_above_hull_meV_per_atom": 79, "magnetic_order": "antiferromagnetic"}, "notes_on_the_results": {"notes": ["In the calculated order, spins are parallel out to 4.62 Å, and opposed in all of the V–V pairs at 5.45 Å and in all at 7.08 Å. The real crystal's pattern can be another.", "It isn't an altermagnet, since a translation takes one spin's atoms to the other's, which makes the two spins' bands the same at every k-point. None of the orders that were searched is one."]}}